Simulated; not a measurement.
{"formula": "WOF4", "space_group": "P-1", "property": "relaxed structure and ground state", "method": {"name": "SCAN", "program": "VASP 6.6.1", "in_general": "The crystal is relaxed with density functional theory in VASP, a plane-wave PAW code, using SCAN, a meta-GGA functional, with spin. DFT starts from a learned potential's guess (PET-MAD or PET-OMat) where that lies near the starting structure, and from the starting structure too where the guess goes far. A few collinear magnetic orders are tried wherever a moment survives, and the relaxation keeps the starting symmetry unless such an order lowers it. All this is at 0 K, for perfectly ordered crystals, without zero-point energy, spin–orbit coupling, a Hubbard U or long-range dispersion forces. VASP gives the energies, forces and stresses, and our own optimiser moves the atoms and the cell, with the stress corrected for the finite cutoff.", "caveats": ["The real crystal has rings of four W joined through F, with O and F mixed on outer sites. This is an ordered model of it, in P-1."]}, "values": {"volume_Å3_per_atom": 14.37, "density_g_per_cm3": 5.31, "formation_energy_eV_per_atom": -2.75, "band_gap_eV": 4.94, "least_direct_gap_eV": 4.94, "magnetic_order": "none"}, "structure": {"cell": {"a": 5.06, "b": 8.598, "c": 8.636, "alpha": 112.41, "beta": 93.87, "gamma": 93.75}, "sites": [["W", "2i", 0.0176, 0.1941, 0.2769], ["W", "2i", 0.2659, 0.7219, 0.2476], ["O", "2i", 0.1279, 0.1711, 0.0924], ["O", "2i", 0.3712, 0.5349, 0.2236], ["F", "2i", 0.086, 0.3406, 0.8399], ["F", "2i", 0.1173, 0.6009, 0.6657], ["F", "2i", 0.1287, 0.7797, 0.4638], ["F", "2i", 0.113, 0.9856, 0.2904], ["F", "2i", 0.3172, 0.2947, 0.4241], ["F", "2i", 0.3219, 0.9135, 0.7882], ["F", "2i", 0.3491, 0.7404, 0.0521], ["F", "2i", 0.4422, 0.1316, 0.6349]], "relaxed_in": "SCAN", "starting_structure": "a guess, made by exchanging O and F in an entry of the Crystallography Open Database", "before_relaxation": {"space_group": "P-1", "cell": {"a": 5.15, "b": 8.676, "c": 8.676, "alpha": 112.42, "beta": 93, "gamma": 93}, "sites": [["W", "2i", 0, 0.2059, 0.2941], ["W", "2i", 0.2649, 0.7368, 0.2368], ["O", "2i", 0.1081, 0.1684, 0.1078], ["O", "2i", 0.3448, 0.5554, 0.228], ["F", "2i", 0.0782, 0.3331, 0.8331], ["F", "2i", 0.1081, 0.6078, 0.6684], ["F", "2i", 0.1285, 0.7816, 0.4734], ["F", "2i", 0.1285, 0.9734, 0.2816], ["F", "2i", 0.3103, 0.2844, 0.4224], ["F", "2i", 0.3103, 0.9224, 0.7844], ["F", "2i", 0.3448, 0.728, 0.0554], ["F", "2i", 0.4419, 0.1355, 0.6355]]}}, "notes_on_the_results": {"notes": ["Relaxed WOF₄: space group P-1, 24 atoms in the primitive cell, 14.37 Å³ per atom, 5.31 g/cm³", "Neighbours: W1 and W2 have 1 O at 1.67 Å and 5 F (4 at 1.83 to 1.93 and 1 at 2.34 to 2.35 Å) [WOF₅ octahedron, uneven bonds, angles 78 to 102°]. O1 and O2 have 1 W at 1.67 Å. F1, F2, F5, F6, F7 and F8 have 1 W at 1.83 to 1.85 Å. F3 and F4 have 2 W (1 at 1.93 and 1 at 2.34 to 2.35 Å) (167 to 170° apart).", "The strongest bonds, judged by their lengths, form separate W₄O₄F₁₆ groups, and the shortest contact between those is F–F at 2.69 Å.", "DFT ends in this structure both from the starting structure and from a learned potential's guess.", "Formation energy: −2.750 eV per atom, from bcc W (space group Im-3m), O₂ molecules and F₂ molecules.", "Magnetism: no moments survive from a start with parallel spins.", "Band gap (SCAN): 4.94 eV, direct, at the zone-boundary point k = (0.5, 0.5, −0.5). The conduction bands are as low at a point near k = (0.37, −0.47, 0.26), to within 0.01 eV. Here k is in the reciprocal axes of the conventional cell."]}, "run_times": {"this_calculation": ["The learned potential PET-MAD, first guess at the structure, which DFT may not use (24 atoms): 15 s on 4 vCPUs (AMD EPYC).", "VASP, SCAN single point, 2 runs (24 atoms, 16 k-points, spin-polarised, light settings): 3.6 to 3.7 min each on 16 vCPUs (Intel Xeon).", "The learned potential PET-OMat, finite-difference Hessian to precondition DFT's relaxation, 3 runs (24 atoms): 12 to 15 s each on 4 vCPUs (AMD EPYC), summing to 40 s.", "VASP, SCAN relaxation, 2 runs (24 atoms): 19 min (16 k-points, 10 steps) and 21 min (12 k-points, 17 steps) on 16 vCPUs (Intel Xeon).", "VASP, SCAN relaxation (24 atoms, 72 k-points, 3 steps): 11 min on 32 vCPUs (AMD EPYC).", "VASP, SCAN single point with band energies (24 atoms, 36 k-points, bands at 153 k-points): 17 min on 16 vCPUs (Intel Xeon).", "Together these used 23 vCPU-hours."]}}